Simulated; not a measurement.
{"formula": "Ce2N2S", "space_group": "P-3m1", "property": "electric field gradients and quadrupole couplings", "method": {"name": "r²SCAN", "program": "dft", "known_error": "In our tests on 74 crystals, 83 quadrupole couplings of various elements lay typically 10% from the measured ones, and within 25% four times in five, though small ones can be far off."}, "notes": ["The gradients are for atoms at rest. Vzz is the tensor's principal value of largest size. A coupling is the size of eQVzz/h, for the isotope's tabulated quadrupole moment Q (Stone, IAEA, INDC(NDS)-0833, 2021).", "Spin–orbit coupling is left out, which can move the gradients at and beside Ce. In our tests it moved some heavy elements' by next to nothing, and Bi's in Bi₂Se₃ by over half."], "values": {"sites": {"Ce": {"Vzz_1e21_V_per_m2": 1.74, "asymmetry": 0.0}, "N": {"Vzz_1e21_V_per_m2": -0.3, "asymmetry": 0.0, "Vzz_axis": "along c (towards a neighbouring Ce)", "isotope": "14N", "quadrupole_coupling_size_MHz": 0.147, "highest_NQR_line_MHz": 0.111}, "S": {"Vzz_1e21_V_per_m2": 1.46, "asymmetry": 0.0, "isotope": "33S", "quadrupole_coupling_size_MHz": 2.45, "highest_NQR_line_MHz": 1.22}}}, "structure": {"cell": {"a": 3.901, "c": 6.748}, "sites": [["Ce", "2d", "1/3", "2/3", 0.2884], ["N", "2d", "1/3", "2/3", 0.6283], ["S", "1a", 0, 0, 0]], "relaxed_in": "r²SCAN", "starting_structure": "a calculated one, made by putting other elements into a structure from the Materials Project or the Crystallography Open Database and relaxing it with the learned potential PET-OMat"}, "ground_state": {"method": "r²SCAN", "program": "dft", "energy_above_hull_meV_per_atom": 0, "magnetic_order": "none"}, "notes_on_the_results": {"notes": ["By Löwdin's projections, N's p orbital along the axis of Vzz holds 1.32 electrons, and the two across it 1.32 each on average. These counts move charge from anions to cations, so they compare only between sites with like neighbours, and to about 0.03 electron. In our tests an imbalance of under 0.2 electron followed the gradient poorly.", "The remaining notes are on the crystal's structure and ground state.", "At its size, the gap in r²SCAN is typically 20 to 40% too narrow, by our tests, and can be under half the real one."]}, "run_times": {"this_property": ["r²SCAN single point with electric field gradients (5 atoms, 450 k-points): 10 s on 4 vCPUs (AMD EPYC).", "r²SCAN single point (5 atoms, 450 k-points): 8 s on 4 vCPUs (AMD EPYC).", "Together these used 72 vCPU-seconds."]}}